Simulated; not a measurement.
{"formula": "Sr2CuO2Br2", "space_group": "I4/mmm", "property": "band gap and magnetic moments under pressure", "method": {"name": "r²SCAN+rVV10, from cells of slightly less and more volume with the shape and atoms relaxed, at 0 K", "program": "dft", "known_error": "In our tests of r²SCAN on nine mostly stiff crystals without moments, the gap's dE/d ln V was on average 1.0 eV from the measured one and its dE/dP 7 meV per GPa, though a soft crystal's error per GPa can be many times that, and those tests say nothing of a magnet's slopes."}, "notes": ["Its molecules, chains or layers are only weakly bound to one another, so the modulus, and any slope per GPa, is rough.", "The remaining notes are on the crystal's structure and ground state.", "Without a U, the gap in r²SCAN+rVV10 of a compound with moments on an open d shell can be several times too narrow.", "r²SCAN+rVV10 can choose the wrong magnetic order, or give one to a crystal that really has none."], "caution": "Some of these results are doubtful; see the notes after them.", "structure": {"cell": {"a": 3.97, "c": 17.243}, "sites": [["Sr", "4e", 0, 0, 0.4033], ["Cu", "2a", 0, 0, 0], ["O", "4c", 0, 0.5, 0], ["Br", "4e", 0, 0, 0.1776]], "relaxed_in": "r²SCAN+rVV10", "starting_structure": "a calculated one from the Materials Project"}, "values": {"gap_slope_with_pressure_meV_per_GPa": 9.1, "gap_slope_with_log_volume_eV": -0.28, "least_direct_gap_slope_with_log_volume_eV": 0.6, "log_moment_slope_with_log_volume": 0.02, "hydrostatic_bulk_modulus_GPa": 30.4}, "ground_state": {"method": "r²SCAN+rVV10", "program": "dft", "energy_above_hull_meV_per_atom": 0, "band_gap_eV": 0.57, "magnetic_order": "antiferromagnetic"}, "notes_on_the_results": {"notes": ["With 2% less and more volume (steps of 0.02 in ln V), and the shape and atoms relaxed, in the same magnetic order, the pressure changes by +0.68 and −0.53 GPa, which is a bulk modulus of 30.4 GPa. Each 1% of volume changes a by 0.02% and c by 0.96%.", "The r²SCAN+rVV10 gap changes by +6 meV when squeezed and by −5 meV when stretched, so dE/d ln V is −0.28 eV and dE/dP is 9.1 meV per GPa.", "The least direct gap changes by −13 meV when squeezed and by +11 meV when stretched, so its dE/d ln V is 0.60 eV and its dE/dP is −19.8 meV per GPa.", "The integral of the spin density's size, which is 0.10 μB per atom, changes by −0.05% when squeezed and by +0.04% when stretched, so d ln m/d ln V is 0.02.", "A slope of under 1 eV in the volume is within the method's error, so even its sign is unsure."]}, "run_times": {"this_property": ["r²SCAN+rVV10 relaxation in a fixed cell, 6 runs (14 atoms, 189 k-points, spin-polarised): from 19 s (3 steps) to 25 s (4 steps) on 16 vCPUs (AMD EPYC), summing to 2.2 min.", "r²SCAN+rVV10 single point with band energies, 3 runs (14 atoms, 189 k-points, bands at 55 k-points, spin-polarised): 19 to 22 s each on 16 vCPUs (AMD EPYC), summing to 62 s.", "Together these used 52 vCPU-minutes."]}}